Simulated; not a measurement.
{"formula": "TmHI2", "space_group": "R3m", "property": "relaxed structure and formation energy", "method": {"name": "r²SCAN+rVV10", "program": "our DFT code", "known_error": "On layered crystals in our tests, it missed measured formation enthalpies by 0.08 eV per atom and volumes by 1.9% on average. Its competing phases and elements may have used any of our builds. Put on one zero, their energies agreed within 0.13 meV per atom in nine of ten, but about one magnetic run in fifty ended in another state."}, "notes": ["A learned potential took the relaxation's first steps, and DFT finished it. No distortion of lower symmetry was looked for, except any that an order of spins or orbitals brings, so the crystal may be unstable against one.", "The values with spin–orbit coupling rest on a further run, with no atom moved. All the others leave it out. In our tests on six compounds, our DFT code and VASP differed by 0.01 eV per atom on average in the coupling's effect on the formation energy.", "The hull is built from a list of measured and predicted phases of these elements, in the same method. Most of those were relaxed by a learned potential and then loosely by DFT, which in a few left the potential's cell as it was.", "The formation energy leaves out zero-point energy, which matters with so much hydrogen.", "A label such as I1 counts that element's sites, in the structure's order.", "Tm is calculated as trivalent, with its 4f electrons held in the core, so their moment and levels are left out. Its PAW file is pslibrary's, regenerated with an added f projector that was set by agreement with VASP.", "Holding 4f in the core leaves false steps in formation energy from one lanthanide to the next. The energy above the hull mostly cancels these steps. A frozen 4f shell overstates the lanthanides' contraction. In our r²SCAN tests against measured cells, insulators' volumes were typically 2% too large with Pr or Nd and 1 to 2% too small with Dy to Tm, against 0.5% too large with Y, La or Lu. Tm's empty 4f level may really lie below the conduction band, and narrow the gap.", "The gap in r²SCAN+rVV10 is usually too narrow, unless a real 4f level lies inside it.", "With spin–orbit coupling a gap in r²SCAN+rVV10 is usually too narrow, so it needn't be nearer the real one than the gap without.", "Its values with spin–orbit coupling are our DFT code's without it, plus the changes that VASP finds in r²SCAN, since our DFT code can't add it with our PAW files that hold 4f electrons in the core."], "values": {"formation_energy_eV_per_atom": -1.357, "energy_above_hull_meV_per_atom": 0, "band_gap_eV": 3.24, "gap_is_direct": false, "least_direct_gap_eV": 3.6, "density_g_per_cm3": 6.88, "volume_Å3_per_atom": 25.56, "magnetic_order_without_4f_moments": "none", "formation_energy_with_spin_orbit_eV_per_atom": -1.339, "band_gap_with_spin_orbit_eV": 3.06, "least_direct_gap_with_spin_orbit_eV": 3.41, "dimensions_of_bonding": 2, "is_polar": true, "nearest_neighbours_Å": {"Tm–H": 2.26, "Tm–I": 3.08}, "neighbours": {"Tm": "3 H at 2.26 Å and 6 I at 3.08 Å [TmH₃I₆ tricapped trigonal prism]", "H": "3 Tm at 2.26 Å", "I1": "3 Tm at 3.08 Å", "I2": "3 Tm at 3.08 Å"}, "shortest_distances_of_other_pairs_Å": {"Tm–Tm": 3.92}, "lowest_mixture_of_other_formulas": [{"formula": "TmI3", "space_group": "R-3", "share_of_atoms": 0.667, "formation_energy_eV_per_atom": -1.597, "structure_is_by_analogy": true}, {"formula": "TmH3", "space_group": "P-3c1", "share_of_atoms": 0.333, "formation_energy_eV_per_atom": -0.756, "structure_is_from": "the Materials Project"}], "energy_above_that_mixture_meV_per_atom": -40}, "structure": {"cell": {"a": 3.92, "c": 23.048}, "sites": [["Tm", "3a", 0, 0, 0], ["H", "3a", 0, 0, 0.3333], ["I", "3a", 0, 0, 0.5763], ["I", "3a", 0, 0, 0.757]], "relaxed_in": "r²SCAN+rVV10", "before_relaxation": {"source": "a calculated one from the Alexandria database", "space_group": "R3m", "cell": {"a": 3.951, "c": 24.714}, "sites": [["Tm", "3a", 0, 0, 0], ["H", "3a", 0, 0, 0.3333], ["I", "3a", 0, 0, 0.5819], ["I", "3a", 0, 0, 0.7514]]}}, "notes_on_the_results": {"notes": ["Through its 3 H and 6 I, Tm shares faces with 6 Tm.", "The strongest bonds, judged by their lengths, form layers, and the shortest contact between those is I–I at 4.18 Å.", "The formation energy is relative to hcp Tm (taken without spin, though weak 5d moments would lower that metal by about 25 meV per atom in r²SCAN with 4f frozen), H₂ molecules and solid I₂.", "Another structure of this formula, one from OQMD in space group P6_3/mmc, lies 1 meV per atom above the crystal, which counts as a tie, and has nearly the same volume.", "No moments survive from a start with parallel spins.", "The band gap is indirect, from a point near k = (0.01, 0.04, 1.5) to a point near k = (0.19, 0.04, 0). The least direct gap lies at the zone-boundary point k = (0, 0, 1.5). Here k is in the reciprocal axes of the conventional cell.", "In VASP's r²SCAN, the gap with spin–orbit coupling is 3.08 eV, against 3.26 eV without it. Its band edges weren't searched for again with spin–orbit coupling, so its gap with that may be too wide."]}, "run_times": {"relaxation_and_ground_state": ["The learned potential PET-OMat, first guess at the structure, which DFT may not use (4 atoms): 10 s on 4 vCPUs (Intel Xeon).", "Our DFT code, r²SCAN+rVV10 single point (4 atoms, 100 k-points, spin-polarised): 15 s on 4 vCPUs (Intel Xeon).", "Our DFT code, r²SCAN+rVV10 relaxation, 3 runs (4 atoms): from 7 s (100 k-points, 2 steps) to 19 s (400 k-points, 2 steps) on 4 vCPUs (Intel Xeon), summing to 44 s.", "Our DFT code, r²SCAN+rVV10 single point with band energies, 3 runs (4 atoms, 100 k-points): from 7 s (bands at 15 k-points) to 18 s (bands at 81 k-points) on 4 vCPUs (Intel Xeon), summing to 34 s."]}}